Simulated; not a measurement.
{"formula": "C6H8N6", "space_group": "C2/c", "property": "Bader charges", "method": {"name": "r²SCAN+rVV10, with Bader's analysis of the density", "program": "our DFT code", "known_error": "In our tests on over 100 crystals, our DFT code's and VASP's mean charges of an element differed by 0.01 e in the median, and by about 0.3 e at most, in perchlorates, where our DFT code's match a calculation with all the electrons."}, "notes": ["Sites are numbered by element in the order of the structure's list, and are given only where an element's atoms differ by 0.05 e or more.", "A Bader charge is not an oxidation state: in a salt it's usually smaller, and in an alloy it also counts how the atoms share the space.", "Our own script averages the atoms' charges, and gives any maximum of the density on a bond between two like atoms of a non-metal or metalloid to those atoms.", "The remaining notes are on the crystal's structure and ground state.", "In a crystal of molecules, the gap in r²SCAN+rVV10 was typically 35 to 45% narrower than by G₀W₀ in our tests."], "values": {"mean_charges_e": {"C": 0.8, "H": 0.1, "N": -0.94}, "charges_of_unlike_sites_e": {"C1": 1.05, "C2": 0.3, "C3": 1.05, "H1": 0.11, "H2": 0.07, "H3": 0.09, "H4": 0.15, "N1": -1.23, "N2": -0.85, "N3": -0.73}, "mean_basin_volumes_Å3": {"C": 7.9, "H": 5.8, "N": 13.0}}, "structure": {"cell": {"a": 14.903, "b": 6.801, "c": 6.8, "beta": 92.28}, "sites": [["C", "8f", 0.0453, 0.0212, 0.0356], ["C", "8f", 0.1054, 0.3298, 0.5781], ["C", "8f", 0.1638, 0.1634, 0.1357], ["H", "8f", 0.0544, 0.3758, 0.4695], ["H", "8f", 0.0889, 0.3853, 0.7228], ["H", "8f", 0.1715, 0.3822, 0.5395], ["H", "8f", 0.2115, 0.2766, 0.1801], ["N", "8f", 0.0794, 0.2005, 0.0672], ["N", "8f", 0.1084, 0.1163, 0.5828], ["N", "8f", 0.1844, 0.0258, 0.6479]], "relaxed_in": "r²SCAN+rVV10", "starting_structure": "a measured one from the Crystallography Open Database"}, "ground_state": {"method": "r²SCAN+rVV10", "program": "our DFT code", "energy_above_hull_meV_per_atom": 211, "magnetic_order": "none"}, "notes_on_the_results": {"notes": ["The remaining notes are on the crystal's structure and ground state.", "Its volume ends 5% smaller than in the measured structure from which it began. The calculation leaves out thermal and zero-point expansion."]}, "run_times": {"this_property": ["Our DFT code, r²SCAN+rVV10 single point with Bader charges (40 atoms, 120 k-points): 14 s on 16 vCPUs (AMD EPYC)."]}}